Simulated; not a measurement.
{"formula": "Sc2ZnIn5", "space_group": "Amm2", "property": "electric field gradients and quadrupole couplings", "method": {"name": "r²SCAN", "program": "dft", "known_error": "In our tests on 74 crystals, 83 quadrupole couplings of various elements lay typically 10% from the measured ones, and within 25% four times in five, though small ones can be far off."}, "notes": ["The gradients are for atoms at rest. Vzz is the tensor's principal value of largest size. A coupling is the size of eQVzz/h, for the isotope's tabulated quadrupole moment Q (Stone, IAEA, INDC(NDS)-0833, 2021). A site's number counts its element's sites in the structure's order.", "Spin–orbit coupling is left out, which can move the gradients at and beside In. In our tests it moved some heavy elements' by next to nothing, and Bi's in Bi₂Se₃ by over half."], "caution": "Some of these results are doubtful; see the notes after them.", "structure": {"cell": {"a": 5.121, "b": 6.315, "c": 10.724}, "sites": [["Sc", "2a", 0, 0, 0], ["Sc", "2b", 0.5, 0, 0.3309], ["Zn", "2a", 0, 0, 0.4964], ["In", "2b", 0.5, 0, 0.832], ["In", "4d", 0, 0.2477, 0.7479], ["In", "4e", 0.5, 0.2398, 0.5789]], "relaxed_in": "r²SCAN", "starting_structure": "a calculated one from the Open Quantum Materials Database"}, "values": {"sites": {"Sc1": {"Vzz_1e21_V_per_m2": 1.14, "asymmetry": 0.31, "isotope": "45Sc", "quadrupole_coupling_size_MHz": 6.09, "highest_NQR_line_MHz": 1.29}, "Sc2": {"Vzz_1e21_V_per_m2": 1.16, "asymmetry": 0.49, "isotope": "45Sc", "quadrupole_coupling_size_MHz": 6.16, "highest_NQR_line_MHz": 1.29}, "Zn": {"Vzz_1e21_V_per_m2": -1.68, "asymmetry": 0.78, "isotope": "67Zn", "quadrupole_coupling_size_MHz": 4.96, "highest_NQR_line_MHz": 1.36}, "In1": {"Vzz_1e21_V_per_m2": -4.01, "asymmetry": 0.89, "Vzz_axis": "along b (towards a neighbouring Sc)", "isotope": "115In", "quadrupole_coupling_size_MHz": 74.9, "highest_NQR_line_MHz": 11.6}, "In2": {"Vzz_1e21_V_per_m2": -6.19, "asymmetry": 0.54, "Vzz_axis": "towards a neighbouring Sc", "isotope": "115In", "quadrupole_coupling_size_MHz": 116, "highest_NQR_line_MHz": 18.8}, "In3": {"Vzz_1e21_V_per_m2": -5.41, "asymmetry": 0.82, "Vzz_axis": "towards a neighbouring Sc", "isotope": "115In", "quadrupole_coupling_size_MHz": 101, "highest_NQR_line_MHz": 15.9}}}, "ground_state": {"method": "r²SCAN", "program": "dft", "energy_above_hull_meV_per_atom": 78, "magnetic_order": "none"}, "notes_on_the_results": {"notes": ["By Löwdin's projections, In1's p orbital along the axis of Vzz holds 0.78 electrons, and the two across it 0.70 each on average; In2's p orbital along the axis of Vzz holds 0.83 electrons, and the two across it 0.74 each on average; In3's p orbital along the axis of Vzz holds 0.83 electrons, and the two across it 0.75 each on average. These counts move charge from anions to cations, so they compare only between sites with like neighbours, and to about 0.03 electron. In our tests an imbalance of under 0.2 electron followed the gradient poorly.", "At Sc1, Sc2 and Zn, a coarser mesh of k-points may change the gradient by up to a quarter, or by 0.04 × 10²¹ V/m² where it is small.", "Where the asymmetry is near 1, Vzz's sign and axis say little."]}, "run_times": {"this_property": ["r²SCAN single point with electric field gradients, 2 runs (8 atoms): 19 s (1,100 k-points) and 31 s (2,400 k-points) on 16 vCPUs (AMD EPYC).", "r²SCAN single point (8 atoms, 504 k-points): 43 s on 4 vCPUs (AMD EPYC).", "Together these used 16 vCPU-minutes."]}}